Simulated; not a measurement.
{"material": "amorphous Zn₆₂Ga₁₇Si₁₂In₉ oxide", "nominal_atomic_percent": {"Ga": 7.56, "In": 4.0, "O": 55.56, "Si": 5.33, "Zn": 27.56}, "how_its_cells_were_made": "The learned potential PET-MAD-S 1.6 cooled 6 melts of about 100 atoms (starting temperature 2400 to 3000 K) at 54 to 65 K/ps, with its pressure corrected to DFT's, to 45% of their starting temperature, and then to 300 K in a few ps. VASP, in r²SCAN+rVV10 without spin, then relaxed each glass's atoms and volume at 0 K. Springs kept the hot anions from pairing. So fast a quench leaves more disorder than a real glass has, and the composition may really crystallise or unmix.", "cell": "Number 6 of 6. One cell's values scatter about the glass's.", "atoms_in_the_cell": {"Ga": 8, "In": 4, "O": 58, "Si": 6, "Zn": 28}, "structure": {"method": "A learned potential's quench, last relaxed in r²SCAN+rVV10 by our DFT code.", "cubic_cell_side_angstrom": 10.737, "positions_angstrom": {"Ga": [[1.33, 0.33, 5.61], [4.93, 9.21, 8.28], [6.06, 9.95, 1.11], [0.69, 2.79, 6.9], [2.63, 3.36, 4.94], [7.97, 3.94, 3.61], [9.07, 9.36, 0.0], [10.13, 7.5, 8.54]], "In": [[6.29, 4.4, 8.39], [1.85, 9.39, 10.56], [0.98, 5.72, 6.8], [0.86, 2.39, 0.17]], "O": [[3.21, 9.68, 8.8], [9.83, 3.63, 0.18], [1.34, 0.62, 9.9], [10.08, 6.13, 0.85], [1.72, 6.6, 2.16], [6.24, 10.5, 7.97], [6.29, 0.39, 2.67], [8.72, 2.4, 4.31], [7.95, 4.58, 1.84], [0.45, 8.98, 8.87], [9.14, 10.13, 3.84], [2.89, 0.7, 6.61], [4.96, 5.29, 5.26], [0.88, 3.12, 8.77], [3.3, 1.43, 2.68], [10.25, 4.09, 6.33], [2.72, 4.48, 3.46], [1.05, 6.02, 4.71], [6.78, 6.44, 7.43], [7.76, 9.22, 1.25], [3.74, 10.06, 4.25], [8.75, 7.95, 9.59], [10.66, 9.19, 0.99], [10.22, 4.34, 2.82], [2.66, 9.67, 1.74], [4.7, 5.76, 1.9], [8.15, 5.31, 4.79], [2.7, 7.36, 10.58], [1.17, 2.26, 4.94], [1.32, 10.65, 3.74], [4.3, 2.65, 5.14], [8.12, 9.26, 6.42], [0.08, 1.57, 1.87], [6.27, 5.62, 10.12], [9.91, 7.06, 6.75], [8.37, 4.21, 8.11], [3.77, 2.23, 9.46], [0.38, 5.95, 8.93], [6.46, 3.41, 6.43], [1.1, 9.21, 5.9], [6.57, 7.88, 4.17], [9.02, 0.2, 9.82], [4.82, 8.38, 6.6], [6.15, 3.46, 3.7], [3.38, 7.12, 4.0], [6.39, 2.56, 9.5], [9.71, 7.61, 3.66], [5.16, 8.65, 1.98], [8.19, 1.15, 7.16], [5.04, 3.02, 0.97], [5.49, 8.24, 9.7], [2.54, 7.07, 6.92], [6.36, 0.24, 5.36], [5.4, 0.48, 10.7], [2.14, 4.15, 0.23], [0.2, 1.0, 6.96], [4.22, 5.16, 8.48], [2.25, 3.97, 6.67]], "Si": [[2.78, 10.68, 3.0], [7.28, 10.63, 6.69], [5.1, 2.03, 10.37], [9.55, 4.69, 1.36], [5.51, 3.77, 5.19], [2.21, 6.05, 3.6]], "Zn": [[7.53, 1.1, 9.08], [3.48, 4.24, 1.59], [9.91, 8.77, 5.34], [10.52, 0.19, 8.62], [8.47, 5.63, 6.7], [2.78, 3.91, 8.91], [4.42, 6.58, 9.91], [3.01, 8.45, 5.37], [3.56, 7.69, 1.66], [10.49, 10.53, 2.5], [5.3, 6.48, 3.62], [10.62, 2.51, 3.51], [7.06, 7.2, 9.3], [6.74, 7.84, 6.1], [2.78, 0.86, 8.52], [1.93, 8.75, 7.64], [10.73, 7.55, 2.05], [4.36, 6.34, 6.87], [1.3, 5.94, 0.05], [8.1, 8.54, 3.09], [5.15, 1.94, 2.68], [9.98, 4.29, 9.07], [8.5, 2.93, 6.42], [7.79, 0.75, 3.87], [4.51, 0.72, 5.66], [6.2, 4.83, 1.08], [9.93, 5.78, 4.24], [5.54, 9.48, 3.75]]}}, "density": {"method": "The volume that VASP's r²SCAN+rVV10 gave after the learned potential's quench.", "known_error": "It was 4% from the measured density (root mean square) in 45 oxide glasses and dense films.", "g_per_cm3": 5.29}, "thermal_conductivity": {"method": "Calculated by the harmonic theory of Allen and Feldman, in r²SCAN+rVV10 without spin, by our plane-wave PAW DFT code. That relaxed the cell's atoms again at its volume, to 0.003 eV/Å, and found its force constants by perturbation theory, at 500 eV and Γ. They were interpolated to 4×4×4 wavevectors, with the long-ranged forces of the Born charges. A mode's diffusivity sums its couplings to the others by the heat flux, and we gave that sum's delta function a Gaussian's standard deviation of 1 meV, which is four spacings of the lower half of the modes. The modes have Bose–Einstein statistics, and the structure is frozen at every temperature. Anharmonicity, the long free paths of sound waves, any electrons' heat and a film's interfaces are left out.", "known_error": "It usually reads low, and it failed its check on films. For about 55 bulk oxide glasses at room temperature, it gave a median 0.8 of the measured value, and 0.65 to 1.1 for eight in ten. About a quarter of those were measured as diffusivities, which we multiplied by our own heat capacities. For 19 oxide and nitride films the median was 0.8 too, but that range was 0.5 to 1.6, and it predicted the changes between one laboratory's films no better than assuming none. In–Zn and In–Ga–Zn oxides read 0.45 to 0.75, and no oxide of Hf or Zr could be checked. Other temperatures are nearly unchecked, and the cold values can be much lower still, as Si₃N₄'s was at 100 K.", "at_300_k_w_per_m_k": 0.759, "along_x_y_and_z_at_300_k_w_per_m_k": [0.778, 0.732, 0.768], "by_temperature_w_per_m_k": {"100 K": 0.461, "150 K": 0.589, "200 K": 0.669, "250 K": 0.722, "300 K": 0.759, "400 K": 0.804, "500 K": 0.829, "600 K": 0.843}}, "dielectric_response": {"method": "Perturbation theory in r²SCAN+rVV10 by our DFT code, on a shifted 2×2×2 mesh, with the ions' part from the harmonic modes at Γ. One soft mode can dominate that part in a cell.", "known_error": "These weren't themselves checked against measurements. In 356 oxide cells both constants were a median 2% above those of a method in VASP, whose static constant erred by about 25% against measured oxides. That one was 1.6 to 1.8 times too high for five of nine films with much La or Zr, and only 0.4 to 0.6 of the four highest measured constants, those of Nb₂O₅, SrTa₂O₆, LaLuO₃ and a bismuth borate.", "electronic_dielectric_constant": 3.72, "static_dielectric_constant": 11.0, "mean_born_charges_e": {"Ga": 2.85, "In": 3.25, "O": -1.98, "Si": 3.18, "Zn": 2.13}}, "run_times": ["r²SCAN+rVV10 relaxation, perturbation theory with a field and Allen–Feldman sums in our DFT code (104 atoms): 682 s on 16 vCPUs (AMD EPYC)."]}